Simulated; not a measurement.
{"formula": "CaIrSn", "space_group": "Pnma", "property": "Mössbauer parameters", "of": {"nucleus": "119Sn"}, "method": {"name": "r²SCAN", "program": "dft", "known_error": "In our tests its isomer shifts missed 27 measured ones by 0.12 mm/s on average, and its splittings were typically a quarter off, and too large for tin(II)."}, "notes": ["The parameters are for atoms at rest. Velocities are for the γ ray of 23.87 keV. The splitting has the sign of eQVzz, for the excited level's tabulated quadrupole moment Q of −132 mb (Stone, IAEA, INDC(NDS)-0833, 2021).", "The isomer shift is against CaSnO₃ or SnO₂, from the density at the nucleus by a straight line that is fitted to the measured shifts of 27 sites. How well it ranks similar crystals hasn't been tested.", "Spin–orbit coupling is left out, which can move the gradients at and beside Ir and Sn. In our tests it moved some heavy elements' by next to nothing, and Bi's in Bi₂Se₃ by over half."], "structure": {"cell": {"a": 7.299, "b": 4.503, "c": 7.937}, "sites": [["Ca", "4c", 0.0198, 0.25, 0.1807], ["Ir", "4c", 0.288, 0.25, 0.8905], ["Sn", "4c", 0.1607, 0.25, 0.5735]], "relaxed_in": "r²SCAN", "starting_structure": "a calculated one from the Open Quantum Materials Database"}, "values": {"sites": {"Sn": {"isomer_shift_mm_per_s": 1.66, "quadrupole_splitting_mm_per_s": -0.84, "Vzz_1e21_V_per_m2": 9.51, "asymmetry": 0.61, "Vzz_axis": "towards a neighbouring Ir"}}}, "ground_state": {"method": "r²SCAN", "program": "dft", "energy_above_hull_meV_per_atom": 1, "magnetic_order": "none"}, "notes_on_the_results": {"notes": ["By Löwdin's projections, Sn's valence shell holds 1.38 s and 2.84 p electrons, of which the p orbital along the axis of Vzz holds 0.88 electrons, and the two across it 0.98 each on average. These counts move charge from anions to cations, so they compare only between sites with like neighbours, and to about 0.03 electron. In our tests an imbalance of under 0.2 electron followed the gradient poorly. In a few test crystals an s electron was worth about +3.6 mm/s of shift, and a p electron −0.4."]}, "run_times": {"this_property": ["r²SCAN single point with electric field gradients (12 atoms, 672 k-points): 17 s on 16 vCPUs (AMD EPYC).", "r²SCAN single point with electric field gradients (12 atoms, 320 k-points): 27 s on 4 vCPUs (AMD EPYC).", "r²SCAN single point (12 atoms, 320 k-points): 42 s on 4 vCPUs (AMD EPYC).", "Together these used 9.1 vCPU-minutes."]}}